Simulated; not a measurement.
{"material": "amorphous Nb₀.₇Si₀.₃O₂.₃₅ on Ge₇Sn", "family": "amorphous insulators on silicon, germanium and other cubic channels", "design": {"channel": "Ge7Sn", "host": "Nb", "guest": "Si", "share": 0.3, "nitrogen": 0}, "what": "one periodic stack of amorphous Nb₀.₇Si₀.₃O₂.₃₅ and Ge₇Sn(001), with two interfaces", "formula": "Nb28Sn12Ge76O110Si12", "method": "A stack is periodic, with two abrupt interfaces on Ge₇Sn(001), and has no native oxide, interlayer, hydrogen or fixed charge. The insulator has just enough extra anions to take the electrons of the faces' cut bonds. The channel is an unstrained, ordered cell of eight atoms, and not a random alloy. The insulator was melted and quenched between the faces by the learned potential PET-MAD, with every mass set to 25 u, under restraints that keep the channel whole, its back bonds free of anions, the anions apart and the film unpolarised. Then r²SCAN relaxed it for up to about eight steps at one k-point, with the channel's inner planes held, and lined up the two sides by the potentials at their atoms. The insulator's edges are medians over 6 cells of the glass alone, which PET-MAD quenched and r²SCAN relaxed. They are from PBE0 with 1/ε∞ of exact exchange, in one snapshot of PET-MAD's zero-point and 300 K vibrations. The channel's edges are HSE06's at r²SCAN's lattice, with the valence edge raised as spin–orbit coupling raises r²SCAN's. The code is our DFT code, but for the channel's lattice and spin–orbit shift and the glass's ε∞, which are VASP's.", "check_against_measurements": {"summary": "This method failed its check, against internal photoemission from one group on 12 channels and photoemission from seven groups on silicon. Between channels, a change in the insulator's conduction edge over the channel's valence edge was 0.68 eV off (root mean square), where 0.5 was allowed and predicting no change gives 0.70. A change of insulator was 0.69 eV off for electrons, against 0.64, and 0.87 for holes, against 0.92. Without silica, both were about twice as far off as predicting no change. Against internal photoemission, the conduction edges of insulators other than silica lay 0.5 eV too low on silicon, on average, and 0.5 eV too high on germanium. Barriers for holes were 0.7 eV too high on average, and Al₂O₃'s and HfO₂'s on silicon 0.9 to 2.3 eV too high. Nine of the alloy channels weren't compared, SiGe among them. The channel's gap, which the barrier for electrons subtracts, is unchecked, as are the density, the permittivity and the bonds.", "properties": {}}, "caveats": ["The potential feels no long-range field, and it sets where the ions near the interface end up, and so the interface's dipole. Melting eight pairs again in r²SCAN moved their mean barriers by up to 0.7 eV, and the standard errors leave that out.", "A stack has a gap if r²SCAN gives it over 0.3 eV at its one k-point. The others are averaged in, and the mean is unsound if they are the majority.", "By our own rule, a cell is partly crystallised if its cations' strongest Bragg peak is over half a perfect crystal's. Glassy ones have 0.15 to 0.4 of it, and some lie between.", "The hybrid's gaps of these glasses can miss those of real films by about 2 eV either way. Silica's is 9.9 eV against a measured 8.9 (Afanas'ev and Stesmans, 2000)."], "caution": "Some of these results are doubtful; see the notes after them.", "this_stack": {"electron_barrier_ev": 1.069, "hole_barrier_ev": 4.626, "r2scan_gap_at_one_k_point_ev": 0.16}, "mean_of_all_stacks": {"electron_barrier_ev": 1.64, "hole_barrier_ev": 4.055, "percent_with_a_gap": 70.0}, "partly_crystallised": false, "strongest_bragg_peak_of_the_cations": 0.196, "mean_atom_of_the_channel_faces": {"bonds_to_insulator_anions": 2.125, "bonds_to_insulator_cations": 0.0, "bonds_along_the_face": 0.0, "share_with_under_four_bonds": 0.0}, "largest_force_left_ev_angstrom": 0.478, "quench_ps": 13.8, "structure_from_learned_potential": {"lattice_angstrom": [[11.592, 0.0, 0.0], [0.0, 11.592, 0.0], [0.0, 0.0, 35.487]], "sites_fractional": [["Ge", 0.9984, 0.0208, 0.4234], ["Ge", 0.2902, 0.3134, 0.4129], ["Ge", 0.9785, 0.4493, 0.4072], ["Ge", 0.2676, 0.7818, 0.4127], ["Ge", 0.4804, 0.9657, 0.4069], ["Ge", 0.7737, 0.2532, 0.4133], ["Ge", 0.5047, 0.5024, 0.4037], ["Ge", 0.6826, 0.7246, 0.4161], ["Ge", 0.1306, 0.3698, 0.3666], ["Sn", 0.3747, 0.1358, 0.3737], ["Ge", 0.1204, 0.8905, 0.3761], ["Sn", 0.3638, 0.632, 0.3667], ["Ge", 0.6377, 0.3731, 0.3702], ["Sn", 0.883, 0.1214, 0.3668], ["Ge", 0.6119, 0.8593, 0.3652], ["Sn", 0.8754, 0.6403, 0.3844], ["Ge", 0.0085, 0.252, 0.3249], ["Ge", 0.2446, 0.0029, 0.3302], ["Ge", 0.0018, 0.758, 0.3329], ["Ge", 0.2418, 0.4965, 0.3255], ["Ge", 0.5083, 0.2548, 0.3288], ["Ge", 0.7427, 0.9896, 0.3278], ["Ge", 0.4967, 0.7481, 0.323], ["Ge", 0.7574, 0.5072, 0.3302], ["Ge", 0.125, 0.125, 0.2872], ["Ge", 0.375, 0.375, 0.2872], ["Ge", 0.125, 0.625, 0.2872], ["Ge", 0.375, 0.875, 0.2872], ["Ge", 0.625, 0.125, 0.2872], ["Ge", 0.875, 0.375, 0.2872], ["Ge", 0.625, 0.625, 0.2872], ["Ge", 0.875, 0.875, 0.2872], ["Ge", 0.0041, 0.9959, 0.2477], ["Ge", 0.2459, 0.2541, 0.2477], ["Ge", 0.0041, 0.4959, 0.2477], ["Ge", 0.2459, 0.7541, 0.2477], ["Ge", 0.5041, 0.9959, 0.2477], ["Ge", 0.7459, 0.2541, 0.2477], ["Ge", 0.5041, 0.4959, 0.2477], ["Ge", 0.7459, 0.7541, 0.2477], ["Ge", 0.125, 0.375, 0.2055], ["Sn", 0.375, 0.125, 0.2055], ["Ge", 0.125, 0.875, 0.2055], ["Sn", 0.375, 0.625, 0.2055], ["Ge", 0.625, 0.375, 0.2055], ["Sn", 0.875, 0.125, 0.2055], ["Ge", 0.625, 0.875, 0.2055], ["Sn", 0.875, 0.625, 0.2055], ["Ge", 0.0041, 0.2541, 0.1633], ["Ge", 0.2459, 0.9959, 0.1633], ["Ge", 0.0041, 0.7541, 0.1633], ["Ge", 0.2459, 0.4959, 0.1633], ["Ge", 0.5041, 0.2541, 0.1633], ["Ge", 0.7459, 0.9959, 0.1633], ["Ge", 0.5041, 0.7541, 0.1633], ["Ge", 0.7459, 0.4959, 0.1633], ["Ge", 0.125, 0.125, 0.1238], ["Ge", 0.375, 0.375, 0.1238], ["Ge", 0.125, 0.625, 0.1238], ["Ge", 0.375, 0.875, 0.1238], ["Ge", 0.625, 0.125, 0.1238], ["Ge", 0.875, 0.375, 0.1238], ["Ge", 0.625, 0.625, 0.1238], ["Ge", 0.875, 0.875, 0.1238], ["Ge", 0.0096, 0.9917, 0.0892], ["Ge", 0.245, 0.261, 0.082], ["Ge", 0.0012, 0.498, 0.0794], ["Ge", 0.2534, 0.7468, 0.083], ["Ge", 0.5083, 0.9922, 0.0851], ["Ge", 0.74, 0.263, 0.0851], ["Ge", 0.5005, 0.5021, 0.0831], ["Ge", 0.7514, 0.7465, 0.0823], ["Ge", 0.1234, 0.3735, 0.0348], ["Sn", 0.406, 0.1482, 0.0446], ["Ge", 0.1307, 0.8804, 0.0479], ["Sn", 0.3895, 0.6382, 0.0346], ["Ge", 0.6074, 0.3676, 0.0422], ["Sn", 0.8861, 0.1299, 0.0518], ["Ge", 0.614, 0.8603, 0.0434], ["Sn", 0.8824, 0.6335, 0.0321], ["Ge", 0.0314, 0.196, 0.999], ["Ge", 0.2499, 0.0171, 0.0129], ["Ge", 0.0242, 0.791, 0.995], ["Ge", 0.2726, 0.481, 0.9945], ["Ge", 0.4596, 0.2558, 0.9801], ["Ge", 0.7556, 0.9881, 0.0155], ["Ge", 0.5483, 0.7348, 0.9809], ["Ge", 0.7191, 0.5005, 0.998], ["O", 0.5318, 0.0884, 0.7262], ["O", 0.5029, 0.8696, 0.606], ["Si", 0.1559, 0.6393, 0.9417], ["Si", 0.9263, 0.6658, 0.9078], ["O", 0.5749, 0.0188, 0.4415], ["O", 0.066, 0.5451, 0.5155], ["O", 0.6453, 0.8404, 0.9521], ["O", 0.6633, 0.1329, 0.6667], ["Nb", 0.781, 0.1496, 0.6285], ["O", 0.3122, 0.8397, 0.7829], ["O", 0.7635, 0.4182, 0.9572], ["O", 0.6002, 0.6375, 0.8847], ["O", 0.0631, 0.0982, 0.4633], ["Nb", 0.0711, 0.6417, 0.4693], ["O", 0.6823, 0.6111, 0.7454], ["O", 0.0967, 0.7259, 0.7763], ["O", 0.849, 0.5714, 0.8853], ["O", 0.5738, 0.8023, 0.7548], ["O", 0.7273, 0.886, 0.6994], ["O", 0.8312, 0.7675, 0.746], ["O", 0.0815, 0.3192, 0.5211], ["Nb", 0.0339, 0.0851, 0.7329], ["Nb", 0.1079, 0.8813, 0.9013], ["Si", 0.7843, 0.8625, 0.9418], ["O", 0.6288, 0.6049, 0.9751], ["O", 0.5203, 0.7368, 0.682], ["O", 0.9158, 0.2337, 0.8184], ["O", 0.5777, 0.1993, 0.531], ["O", 0.094, 0.235, 0.7608], ["Si", 0.5275, 0.103, 0.7712], ["Si", 0.5057, 0.4142, 0.6914], ["Nb", 0.0647, 0.2854, 0.8071], ["O", 0.8807, 0.2226, 0.6703], ["O", 0.3904, 0.4148, 0.8163], ["Nb", 0.0705, 0.0673, 0.5941], ["O", 0.1316, 0.7034, 0.5834], ["O", 0.0399, 0.7614, 0.5103], ["O", 0.9456, 0.9514, 0.7187], ["Si", 0.6776, 0.5592, 0.6423], ["Si", 0.5339, 0.1416, 0.6837], ["O", 0.2981, 0.1342, 0.5055], ["O", 0.7353, 0.6484, 0.6721], ["O", 0.2146, 0.2831, 0.4556], ["O", 0.1026, 0.4456, 0.8056], ["O", 0.1499, 0.1043, 0.9868], ["O", 0.8802, 0.9565, 0.4465], ["O", 0.1941, 0.7382, 0.9117], ["Si", 0.0583, 0.4394, 0.5439], ["O", 0.7246, 0.1028, 0.9821], ["O", 0.7099, 0.9991, 0.5149], ["Si", 0.6891, 0.3301, 0.9309], ["O", 0.4239, 0.2045, 0.8651], ["O", 0.9429, 0.1703, 0.9586], ["Nb", 0.8783, 0.8884, 0.8478], ["O", 0.3314, 0.8395, 0.6478], ["O", 0.0746, 0.5051, 0.7213], ["Si", 0.8231, 0.9016, 0.7327], ["O", 0.2025, 0.0415, 0.6235], ["O", 0.3598, 0.3667, 0.9791], ["O", 0.3935, 0.1595, 0.9452], ["O", 0.7524, 0.1533, 0.4503], ["Nb", 0.2086, 0.5848, 0.607], ["O", 0.453, 0.6411, 0.7901], ["O", 0.1692, 0.3399, 0.676], ["Nb", 0.0241, 0.2805, 0.657], ["O", 0.4219, 0.0636, 0.576], ["O", 0.6144, 0.4574, 0.6666], ["O", 0.2198, 0.9003, 0.5075], ["O", 0.5837, 0.6318, 0.6185], ["O", 0.472, 0.7406, 0.9358], ["O", 0.9116, 0.0609, 0.6166], ["O", 0.3779, 0.8743, 0.4306], ["O", 0.278, 0.8976, 0.5737], ["O", 0.5675, 0.3046, 0.95], ["Nb", 0.1505, 0.1955, 0.4943], ["O", 0.7681, 0.511, 0.6119], ["Nb", 0.1516, 0.868, 0.7956], ["O", 0.0722, 0.4962, 0.4436], ["O", 0.7914, 0.7564, 0.8226], ["O", 0.9906, 0.9698, 0.8782], ["O", 0.223, 0.0011, 0.9047], ["O", 0.3594, 0.6357, 0.6025], ["Nb", 0.3637, 0.014, 0.9295], ["O", 0.894, 0.1514, 0.7515], ["O", 0.7318, 0.842, 0.8914], ["O", 0.8531, 0.7362, 0.939], ["Nb", 0.0886, 0.5653, 0.7681], ["O", 0.8324, 0.8834, 0.9877], ["O", 0.0242, 0.9168, 0.5738], ["O", 0.4188, 0.1843, 0.7833], ["O", 0.7995, 0.2906, 0.603], ["O", 0.8859, 0.3471, 0.4302], ["O", 0.1412, 0.0052, 0.7645], ["O", 0.4426, 0.0694, 0.6573], ["O", 0.4955, 0.2762, 0.6867], ["Nb", 0.5691, 0.8059, 0.8973], ["O", 0.1845, 0.573, 0.657], ["O", 0.3969, 0.4149, 0.4285], ["O", 0.0608, 0.2302, 0.6099], ["Nb", 0.5871, 0.0638, 0.5485], ["Si", 0.8167, 0.1189, 0.9471], ["Nb", 0.401, 0.5037, 0.7713], ["Nb", 0.3359, 0.9928, 0.5305], ["O", 0.9629, 0.6975, 0.4374], ["O", 0.387, 0.4781, 0.6775], ["Nb", 0.7973, 0.1182, 0.7939], ["O", 0.6944, 0.825, 0.4533], ["O", 0.665, 0.391, 0.8896], ["O", 0.5125, 0.8065, 0.8451], ["O", 0.5148, 0.4526, 0.7364], ["O", 0.0847, 0.1375, 0.6883], ["O", 0.9595, 0.4212, 0.6382], ["O", 0.5071, 0.9842, 0.7933], ["Nb", 0.471, 0.8208, 0.7942], ["O", 0.4879, 0.9539, 0.9028], ["O", 0.0288, 0.5946, 0.9274], ["O", 0.9756, 0.8977, 0.8074], ["O", 0.5856, 0.61, 0.4305], ["O", 0.2119, 0.7068, 0.4529], ["O", 0.3315, 0.9417, 0.9753], ["Nb", 0.1264, 0.8284, 0.5469], ["O", 0.7953, 0.0298, 0.8384], ["O", 0.7696, 0.9785, 0.7666], ["O", 0.1748, 0.8681, 0.8455], ["O", 0.1182, 0.1068, 0.5469], ["O", 0.6807, 0.0779, 0.5931], ["O", 0.6459, 0.1709, 0.7863], ["Nb", 0.4634, 0.7389, 0.6305], ["Nb", 0.3547, 0.2549, 0.8261], ["O", 0.7597, 0.215, 0.9197], ["O", 0.1412, 0.6907, 0.9844], ["Nb", 0.788, 0.6458, 0.7838], ["O", 0.3005, 0.3769, 0.7408], ["Nb", 0.6581, 0.7382, 0.7101], ["O", 0.2609, 0.5791, 0.7525], ["Nb", 0.7237, 0.9895, 0.4632], ["Si", 0.8654, 0.4165, 0.6037], ["O", 0.9247, 0.5644, 0.7796], ["O", 0.1579, 0.4573, 0.5773], ["Nb", 0.3586, 0.9769, 0.6217], ["O", 0.8224, 0.9933, 0.9273], ["Nb", 0.2368, 0.4585, 0.7018], ["O", 0.9743, 0.7604, 0.8778], ["O", 0.4808, 0.9562, 0.5161], ["O", 0.7067, 0.5309, 0.8164], ["Nb", 0.7022, 0.533, 0.8685], ["O", 0.1902, 0.2273, 0.8349], ["O", 0.0465, 0.8718, 0.9507], ["O", 0.9325, 0.4352, 0.5645], ["O", 0.2382, 0.5289, 0.9477]]}, "structure_after_r2scan": {"lattice_angstrom": [[11.592, 0.0, 0.0], [0.0, 11.592, 0.0], [0.0, 0.0, 35.487]], "sites_fractional": [["Ge", 0.9988, 0.0154, 0.4182], ["Ge", 0.2925, 0.3119, 0.4112], ["Ge", 0.9768, 0.4492, 0.4074], ["Ge", 0.2685, 0.7776, 0.4113], ["Ge", 0.4792, 0.9615, 0.4059], ["Ge", 0.7728, 0.2526, 0.4096], ["Ge", 0.5055, 0.5021, 0.4027], ["Ge", 0.6847, 0.721, 0.4142], ["Ge", 0.1296, 0.3725, 0.367], ["Sn", 0.3773, 0.1335, 0.3732], ["Ge", 0.1218, 0.8848, 0.3756], ["Sn", 0.3659, 0.63, 0.3659], ["Ge", 0.6356, 0.3731, 0.3692], ["Sn", 0.8834, 0.1215, 0.3648], ["Ge", 0.6112, 0.8562, 0.3647], ["Sn", 0.872, 0.6332, 0.382], ["Ge", 0.0103, 0.2532, 0.3242], ["Ge", 0.2434, 0.0023, 0.33], ["Ge", 0.0001, 0.7549, 0.3321], ["Ge", 0.2415, 0.4962, 0.3249], ["Ge", 0.5082, 0.2546, 0.3277], ["Ge", 0.7418, 0.9883, 0.3271], ["Ge", 0.4962, 0.7476, 0.322], ["Ge", 0.756, 0.5054, 0.3292], ["Ge", 0.125, 0.125, 0.2872], ["Ge", 0.375, 0.375, 0.2872], ["Ge", 0.125, 0.625, 0.2872], ["Ge", 0.375, 0.875, 0.2872], ["Ge", 0.625, 0.125, 0.2872], ["Ge", 0.875, 0.375, 0.2872], ["Ge", 0.625, 0.625, 0.2872], ["Ge", 0.875, 0.875, 0.2872], ["Ge", 0.0041, 0.9959, 0.2477], ["Ge", 0.2459, 0.2541, 0.2477], ["Ge", 0.0041, 0.4959, 0.2477], ["Ge", 0.2459, 0.7541, 0.2477], ["Ge", 0.5041, 0.9959, 0.2477], ["Ge", 0.7459, 0.2541, 0.2477], ["Ge", 0.5041, 0.4959, 0.2477], ["Ge", 0.7459, 0.7541, 0.2477], ["Ge", 0.125, 0.375, 0.2055], ["Sn", 0.375, 0.125, 0.2055], ["Ge", 0.125, 0.875, 0.2055], ["Sn", 0.375, 0.625, 0.2055], ["Ge", 0.625, 0.375, 0.2055], ["Sn", 0.875, 0.125, 0.2055], ["Ge", 0.625, 0.875, 0.2055], ["Sn", 0.875, 0.625, 0.2055], ["Ge", 0.0041, 0.2541, 0.1633], ["Ge", 0.2459, 0.9959, 0.1633], ["Ge", 0.0041, 0.7541, 0.1633], ["Ge", 0.2459, 0.4959, 0.1633], ["Ge", 0.5041, 0.2541, 0.1633], ["Ge", 0.7459, 0.9959, 0.1633], ["Ge", 0.5041, 0.7541, 0.1633], ["Ge", 0.7459, 0.4959, 0.1633], ["Ge", 0.125, 0.125, 0.1238], ["Ge", 0.375, 0.375, 0.1238], ["Ge", 0.125, 0.625, 0.1238], ["Ge", 0.375, 0.875, 0.1238], ["Ge", 0.625, 0.125, 0.1238], ["Ge", 0.875, 0.375, 0.1238], ["Ge", 0.625, 0.625, 0.1238], ["Ge", 0.875, 0.875, 0.1238], ["Ge", 0.0074, 0.9937, 0.0897], ["Ge", 0.2446, 0.2601, 0.0828], ["Ge", 0.0015, 0.4983, 0.0798], ["Ge", 0.2464, 0.7514, 0.0834], ["Ge", 0.508, 0.9918, 0.0846], ["Ge", 0.7382, 0.2634, 0.0846], ["Ge", 0.5003, 0.4999, 0.0831], ["Ge", 0.7506, 0.7478, 0.082], ["Ge", 0.12, 0.3699, 0.036], ["Sn", 0.3921, 0.137, 0.0446], ["Ge", 0.1196, 0.8786, 0.0467], ["Sn", 0.3713, 0.6266, 0.0373], ["Ge", 0.6101, 0.372, 0.0404], ["Sn", 0.8827, 0.1285, 0.052], ["Ge", 0.6185, 0.8645, 0.0414], ["Sn", 0.8833, 0.6345, 0.0326], ["Ge", 0.0268, 0.1976, 0.0013], ["Ge", 0.2378, 0.0139, 0.0133], ["Ge", 0.0084, 0.7966, 0.9937], ["Ge", 0.2644, 0.4751, 0.9956], ["Ge", 0.4722, 0.2678, 0.9889], ["Ge", 0.7633, 0.9879, 0.0136], ["Ge", 0.527, 0.7249, 0.9934], ["Ge", 0.7205, 0.5078, 0.0003], ["O", 0.5279, 0.0859, 0.7216], ["O", 0.5034, 0.8654, 0.606], ["Si", 0.1531, 0.6404, 0.9415], ["Si", 0.9317, 0.6693, 0.905], ["O", 0.5735, 0.0124, 0.4412], ["O", 0.0948, 0.5394, 0.5173], ["O", 0.6653, 0.861, 0.9518], ["O", 0.657, 0.1304, 0.662], ["Nb", 0.7735, 0.1458, 0.6234], ["O", 0.3322, 0.8305, 0.7867], ["O", 0.7574, 0.4317, 0.9572], ["O", 0.5985, 0.6481, 0.8929], ["O", 0.0668, 0.0954, 0.4579], ["Nb", 0.0749, 0.635, 0.4693], ["O", 0.7073, 0.5814, 0.7397], ["O", 0.1124, 0.7169, 0.784], ["O", 0.8432, 0.5792, 0.8845], ["O", 0.6229, 0.7585, 0.7648], ["O", 0.7335, 0.8703, 0.699], ["O", 0.8427, 0.7499, 0.7426], ["O", 0.0924, 0.3106, 0.5215], ["Nb", 0.0452, 0.0684, 0.7311], ["Nb", 0.1181, 0.8885, 0.9021], ["Si", 0.8005, 0.8745, 0.9379], ["O", 0.6245, 0.6131, 0.9809], ["O", 0.5316, 0.7253, 0.6841], ["O", 0.9209, 0.221, 0.8143], ["O", 0.5582, 0.184, 0.5229], ["O", 0.1027, 0.2176, 0.7608], ["Si", 0.5333, 0.0899, 0.7668], ["Si", 0.4973, 0.4133, 0.6875], ["Nb", 0.0714, 0.2715, 0.8065], ["O", 0.8739, 0.2111, 0.6671], ["O", 0.3955, 0.3999, 0.8133], ["Nb", 0.0625, 0.0598, 0.591], ["O", 0.1337, 0.6851, 0.5855], ["O", 0.0307, 0.7467, 0.5133], ["O", 0.9571, 0.9343, 0.7163], ["Si", 0.6783, 0.5548, 0.6379], ["Si", 0.5285, 0.1405, 0.6795], ["O", 0.2897, 0.1099, 0.5037], ["O", 0.745, 0.6356, 0.6684], ["O", 0.2232, 0.278, 0.4554], ["O", 0.1047, 0.4325, 0.8045], ["O", 0.1424, 0.1057, 0.9872], ["O", 0.8822, 0.9534, 0.443], ["O", 0.197, 0.7412, 0.9124], ["Si", 0.0742, 0.4316, 0.5441], ["O", 0.7273, 0.1027, 0.9807], ["O", 0.7115, 0.9969, 0.5121], ["Si", 0.685, 0.3383, 0.9324], ["O", 0.4324, 0.1965, 0.8647], ["O", 0.9409, 0.1908, 0.9598], ["Nb", 0.8932, 0.8877, 0.8446], ["O", 0.3363, 0.8377, 0.6495], ["O", 0.0653, 0.5133, 0.7248], ["Si", 0.835, 0.8853, 0.7308], ["O", 0.1996, 0.0322, 0.6193], ["O", 0.3604, 0.3669, 0.9816], ["O", 0.4049, 0.1551, 0.9526], ["O", 0.7496, 0.1503, 0.4465], ["Nb", 0.2149, 0.5712, 0.6093], ["O", 0.4523, 0.6304, 0.789], ["O", 0.1419, 0.3398, 0.6841], ["Nb", 0.0166, 0.2714, 0.6566], ["O", 0.4163, 0.0498, 0.5723], ["O", 0.6023, 0.459, 0.6609], ["O", 0.2177, 0.8739, 0.5081], ["O", 0.5911, 0.6399, 0.6159], ["O", 0.482, 0.7624, 0.9459], ["O", 0.9007, 0.055, 0.6108], ["O", 0.3757, 0.8723, 0.4301], ["O", 0.2803, 0.88, 0.5732], ["O", 0.566, 0.3054, 0.9517], ["Nb", 0.1511, 0.1879, 0.4908], ["O", 0.7673, 0.5037, 0.6075], ["Nb", 0.1741, 0.8641, 0.7962], ["O", 0.0664, 0.4877, 0.4459], ["O", 0.8013, 0.7638, 0.8198], ["O", 0.9983, 0.97, 0.8772], ["O", 0.2289, 0.0103, 0.9072], ["O", 0.3641, 0.6305, 0.6066], ["Nb", 0.3698, 0.0177, 0.9332], ["O", 0.9052, 0.1344, 0.7482], ["O", 0.7454, 0.8484, 0.8909], ["O", 0.8694, 0.7454, 0.9375], ["Nb", 0.0758, 0.5631, 0.7727], ["O", 0.8531, 0.8926, 0.985], ["O", 0.0288, 0.9001, 0.5772], ["O", 0.4235, 0.1614, 0.7836], ["O", 0.8024, 0.2863, 0.5984], ["O", 0.883, 0.345, 0.4284], ["O", 0.1601, 0.9895, 0.7601], ["O", 0.4352, 0.0707, 0.6533], ["O", 0.4927, 0.2751, 0.683], ["Nb", 0.5807, 0.8175, 0.9064], ["O", 0.1775, 0.5656, 0.6585], ["O", 0.398, 0.4131, 0.4272], ["O", 0.0631, 0.22, 0.6104], ["Nb", 0.5835, 0.0534, 0.5426], ["Si", 0.8201, 0.1302, 0.9468], ["Nb", 0.4006, 0.4938, 0.7695], ["Nb", 0.335, 0.971, 0.5283], ["O", 0.9659, 0.6934, 0.4397], ["O", 0.3734, 0.4702, 0.6753], ["Nb", 0.8031, 0.1067, 0.7903], ["O", 0.6986, 0.8223, 0.4513], ["O", 0.6564, 0.3992, 0.891], ["O", 0.5296, 0.8045, 0.8458], ["O", 0.5125, 0.4545, 0.7319], ["O", 0.0839, 0.1257, 0.6859], ["O", 0.955, 0.4128, 0.6369], ["O", 0.528, 0.9631, 0.7846], ["Nb", 0.4953, 0.8038, 0.7967], ["O", 0.4904, 0.9554, 0.9031], ["O", 0.0328, 0.5919, 0.9227], ["O", 0.992, 0.9045, 0.805], ["O", 0.5874, 0.6079, 0.4297], ["O", 0.2132, 0.7, 0.4512], ["O", 0.3236, 0.9395, 0.9764], ["Nb", 0.1234, 0.8083, 0.5484], ["O", 0.8007, 0.0261, 0.8353], ["O", 0.783, 0.9637, 0.7646], ["O", 0.1877, 0.8818, 0.8458], ["O", 0.101, 0.0946, 0.5436], ["O", 0.6701, 0.0839, 0.5881], ["O", 0.6515, 0.159, 0.7807], ["Nb", 0.4678, 0.7371, 0.6323], ["Nb", 0.3617, 0.2407, 0.8252], ["O", 0.7596, 0.2266, 0.9203], ["O", 0.1228, 0.691, 0.9829], ["Nb", 0.7746, 0.6457, 0.7845], ["O", 0.3043, 0.3674, 0.7388], ["Nb", 0.6762, 0.7162, 0.7092], ["O", 0.2582, 0.567, 0.7523], ["Nb", 0.726, 0.987, 0.4596], ["Si", 0.8689, 0.4116, 0.6005], ["O", 0.9182, 0.5669, 0.787], ["O", 0.1691, 0.4423, 0.5797], ["Nb", 0.3541, 0.9701, 0.6192], ["O", 0.8376, 0.0078, 0.9258], ["Nb", 0.2272, 0.4579, 0.7046], ["O", 0.9825, 0.7597, 0.8743], ["O", 0.4803, 0.9359, 0.5139], ["O", 0.6858, 0.5482, 0.8194], ["Nb", 0.6924, 0.5433, 0.872], ["O", 0.1983, 0.2138, 0.8342], ["O", 0.0525, 0.8801, 0.9497], ["O", 0.9449, 0.433, 0.5632], ["O", 0.2374, 0.532, 0.9492]]}, "definitions": "The barrier for holes is the channel's valence edge less the insulator's, and that for electrons is the insulator's conduction edge less the channel's. By our own rule, the glass's valence edge passes over one filled level for every 20 anions, which in oxides usually puts it 0.2 to 0.7 eV under the highest, and with nitrogen can put it further. Its conduction edge passes over up to as many empty levels that are spread over fewer than ten atoms.", "notes_on_the_results": {"caveats": ["The channel has next to no gap in this calculation, and any that the real one has would lower the barrier for electrons."]}, "run_times": ["r²SCAN and HSE06 on the channel's crystal in our DFT code (8 atoms): 55 s on 16 vCPUs (Intel Xeon).", "melt, quench and vibrations of the glass with PET-MAD, 6 runs (104 atoms): 1,826 to 2,383 s each on 4 vCPUs (AMD EPYC, Intel Xeon).", "r²SCAN relaxation of the glass in our DFT code, 6 runs (104 atoms): 190 to 416 s each on 16 vCPUs (AMD EPYC).", "levels of the glass in our DFT code, once with HSE06 and twice with dielectric-dependent PBE0, 6 runs (104 atoms): 345 to 528 s each on 16 vCPUs (AMD EPYC).", "melt and quench of the insulator on the channel with PET-MAD, 10 runs (238 atoms): 558 to 3,204 s each on 16 vCPUs (AMD EPYC, Intel Xeon).", "r²SCAN relaxation of the stack in our DFT code, 10 runs (238 atoms): 328 to 592 s each on 16 vCPUs (AMD EPYC, Intel Xeon)."]}